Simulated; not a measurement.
{"series": "S in place of Co at the grain boundaries of CoSi (B20)", "what_changes": "the boundary", "about": "These values are gathered from the members' own records, and the series may have further members that aren't given here. A pair of members is compared in the methods that have both. The methods disagree on it if two put it in opposite orders, each by more than any stated margin, and it's otherwise too close to tell if one is within that margin. Signs are counted likewise. A percentage is null where the mean size is within the margin. Agreement between methods doesn't show that they're right.", "quantities": [{"quantity": "segregation energy, in eV: the guest's lowest form at the boundary less its lowest in the bulk, so negative where it's bound", "methods_and_checks": ["A guest is kept to its named sort of site, in the bulk too, though it may prefer another. In our tests on 6 cases in conducting compounds, twice the area moved the lowest segregation energy by 0.03 eV on average (3% of the mean size, and at most 0.05 eV), and the change in the work of separation by 0.02 eV on average (2% of the mean size, and at most 0.03 eV). Harder searches on other potentials found a form over 0.05 eV lower, in the bulk or at the boundary, in 1 of 20 random cases, and on the faces in 1 of 20. The wider cells were of NiAl, RuAl and TiN, the searches were in those, ZrN and TaN, and neither had a silicide or an antisite. The perfect crystal's energy, from which a segregation energy counts, is corrected to a cell of 432 sites, by r²SCAN's change there, in every method. Too few measurements could be compared to pass or fail our segregation energies in conducting compounds. Against the only one, a loosely measured free energy in NiAl, r²SCAN bound the guest too strongly, by 438% of the measured size."], "members": [{"member": "(110) twin boundary"}, {"member": "Σ5 (210) twin boundary"}, {"member": "Σ3 (112) twin boundary"}, {"member": "Σ3 (111) twin boundary"}]}, {"quantity": "change in the ideal work of separation, in eV for each guest, when the boundary is parted into two free faces, with the guest in its lowest form on or just under either face", "methods_and_checks": ["A guest is kept to its named sort of site, in the bulk too, though it may prefer another. In our tests on 6 cases in conducting compounds, twice the area moved the lowest segregation energy by 0.03 eV on average (3% of the mean size, and at most 0.05 eV), and the change in the work of separation by 0.02 eV on average (2% of the mean size, and at most 0.03 eV). Harder searches on other potentials found a form over 0.05 eV lower, in the bulk or at the boundary, in 1 of 20 random cases, and on the faces in 1 of 20. The wider cells were of NiAl, RuAl and TiN, the searches were in those, ZrN and TaN, and neither had a silicide or an antisite. Too few measurements could be compared to pass or fail our changes to cohesion in conducting compounds. r²SCAN had the right sign for 0 of 2 guests that mechanical tests find to strengthen NiAl's boundaries, or for 2 of 2 with the guest left where the cut finds it. No other compound was checked."], "members": [{"member": "(110) twin boundary"}, {"member": "Σ5 (210) twin boundary"}, {"member": "Σ3 (112) twin boundary"}, {"member": "Σ3 (111) twin boundary"}]}]}